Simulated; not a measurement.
{"formula": "Cs2TlSb2Cl9", "space_group": "P-3m1", "property": "effective masses", "method": {"name": "r²SCAN+rVV10 without spin–orbit coupling or phonons, as the bare bands' conductivity masses, averaged over each edge's carriers at 300 K", "program": "The DFT code and BoltzTraP2 26.3.1", "known_error": "Without spin–orbit coupling, masses in compounds of Tl, Pb, Bi, Po or At can be far off, and in our tests on two lead chalcogenides were about four times the measured ones or more."}, "notes": ["A carrier's mass is the harmonic mean over directions.", "The distance to the next band is the least at one k-point, among the states within 0.1 eV of the edge.", "Spin–orbit coupling on its heavy atoms can change the masses markedly.", "Coordinates of k are in the reciprocal axes of the conventional cell.", "The remaining notes are on the crystal's structure and ground state.", "Without spin–orbit coupling, the gap in r²SCAN+rVV10 of a halide of Tl or Pb is typically about 10% too narrow.", "With spin–orbit coupling a gap in r²SCAN+rVV10 is usually too narrow, so it needn't be nearer the real one than the gap without."], "values": {"electron_mass_mₑ": 0.73, "electron_masses_by_direction_mₑ": {"in the ab plane": 0.79, "along c": 0.62}, "electron_density_of_states_mass_mₑ": 2.2, "effective_density_of_conduction_states_at_300_K_per_cm3": 8.3e+19, "conduction_bottom_at": "near k = (0, 0.22, 0.39)", "distance_to_the_next_conduction_band_eV": 0.0, "hole_mass_mₑ": 1.1, "hole_masses_by_direction_mₑ": {"in the ab plane": 2.0, "along c": 0.56}, "hole_density_of_states_mass_mₑ": 1.5, "effective_density_of_valence_states_at_300_K_per_cm3": 4.6e+19, "valence_top_at": "Γ", "distance_to_the_next_valence_band_eV": 1.82}, "structure": {"cell": {"a": 7.386, "c": 9.246}, "sites": [["Cs", "2d", "1/3", "2/3", 0.3327], ["Tl", "1a", 0, 0, 0], ["Sb", "2d", "1/3", "2/3", 0.8094], ["Cl", "3e", 0.5, 0, 0], ["Cl", "6i", 0.1675, 0.8325, 0.6639]], "relaxed_in": "r²SCAN+rVV10", "starting_structure": "a calculated one, made by putting other elements into a structure from the Materials Project or the Crystallography Open Database and relaxing it with the learned potential PET-OMat"}, "ground_state": {"method": "r²SCAN+rVV10", "program": "dft", "energy_above_hull_meV_per_atom": 18, "magnetic_order": "none"}, "run_times": {"this_property": ["r²SCAN+rVV10 single point with band energies, 6 runs (14 atoms, 18 k-points): from 8 s (bands at 48 k-points) to 23 s (bands at 136 k-points) on 16 vCPUs (Intel Xeon), summing to 1.7 min.", "r²SCAN+rVV10 single point with band energies (14 atoms, 18 k-points, bands at 1 k-point): 11 s on 4 vCPUs (Intel Xeon).", "BoltzTraP2, band interpolation and Boltzmann transport (14 atoms, 4 bands, 429 irreducible k-points): 8 s on 4 vCPUs (AMD EPYC).", "Together these used 29 vCPU-minutes."]}}